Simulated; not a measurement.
{"formula": "V3Ga", "space_group": "Pm-3n", "property": "relaxed structure and ground state", "method": {"name": "rVV10", "program": "VASP 6.6.1", "in_general": "The crystal is relaxed with density functional theory in VASP, a plane-wave PAW code, using rVV10, a nonlocal van der Waals functional, with spin. DFT starts from a learned potential's guess (PET-MAD or PET-OMat) where that lies near the starting structure, and from the starting structure too where the guess goes far. A few collinear magnetic orders are tried wherever a moment survives, and the relaxation keeps the starting symmetry unless such an order lowers it. All this is at 0 K, for perfectly ordered crystals, without zero-point energy, spin–orbit coupling or a Hubbard U. VASP gives the energies, forces and stresses, and our own optimiser moves the atoms and the cell, with the stress corrected for the finite cutoff."}, "values": {"volume_Å3_per_atom": 13.81, "density_g_per_cm3": 6.69, "formation_energy_eV_per_atom": -0.134, "band_gap_eV": 0.0, "magnetic_order": "none"}, "structure": {"cell": {"a": 4.799}, "sites": [["V", "6c", 0.25, 0, 0.5], ["Ga", "2a", 0, 0, 0]], "relaxed_in": "rVV10", "starting_structure": "a calculated one from the Materials Project", "before_relaxation": {"space_group": "Pm-3n", "cell": {"a": 4.764}, "sites": [["V", "6c", 0.25, 0, 0.5], ["Ga", "2a", 0, 0, 0]]}}, "notes_on_the_results": {"notes": ["Relaxed V₃Ga: space group Pm-3n, 8 atoms in the primitive cell, 13.81 Å³ per atom, 6.69 g/cm³", "Neighbours: V has 10 V (2 at 2.40 and 8 at 2.94 Å) and 4 Ga at 2.68 Å. Ga has 12 V at 2.68 Å [icosahedron].", "Formation energy: −0.134 eV per atom, from bcc V (space group Im-3m) and α-Ga (space group Cmce).", "Magnetism: no moments. No lower state came from starting with parallel or opposed spins. The first, coarse run had moments, which died in the relaxation.", "Band gap (rVV10): none, so it is a metal. The density of states at the Fermi level, averaged over about 0.1 eV, is 2.20 per eV per atom."]}, "run_times": {"this_calculation": ["VASP, rVV10 single point, 8 runs (8 atoms): from 28 s (256 k-points, light settings) to 15 min (256 k-points, spin-polarised, light settings) on 16 vCPUs, summing to 24 min.", "VASP, rVV10 single point, 3 runs (16 atoms, 128 k-points, spin-polarised, light settings): 3.3 to 5.4 min each on 32 vCPUs (AMD EPYC), summing to 12 min.", "The learned potential PET-OMat, finite-difference Hessian to precondition DFT's relaxation, 2 runs (8 atoms): 7 to 12 s each on 4 vCPUs.", "VASP, rVV10 relaxation, 2 runs (8 atoms, 256 k-points, spin-polarised, 3 steps): 3.9 to 4.1 min each on 16 vCPUs (AMD EPYC).", "VASP, rVV10 single point with band energies (8 atoms, 500 k-points, bands at 72 k-points): 1.8 min on 16 vCPUs (Intel Xeon).", "Together these used 15 vCPU-hours."]}}